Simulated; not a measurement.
{"formula": "KNpGeO5", "space_group": "C2/c", "property": "relaxed structure and formation energy", "method": {"name": "r²SCAN", "program": "dft", "known_error": "On compounds of Pa to Cm in our tests, with or without rVV10, it missed over 50 measured formation enthalpies by 0.07 to 0.08 eV per atom and 147 volumes by 2.2% on average."}, "notes": ["A learned potential took the relaxation's first steps, and DFT finished it. No distortion of lower symmetry was looked for, except any that an order of spins or orbitals brings, so the crystal may be unstable against one.", "The values with spin–orbit coupling rest on a further run, with no atom moved and the spins started along c. All the others leave it out. With Pa to Cm we haven't tested the coupling's effect on the formation energy against measurement, and it can differ much between functionals and between programs.", "The hull is built from a list of measured and predicted phases of these elements, in the same method. Most of those were relaxed by a learned potential and then loosely by DFT, which in a few left the potential's cell as it was.", "In our tests the cohesive energies of Th to Cm missed by up to 1 eV per atom.", "A label such as O1 counts that element's sites, in the structure's order.", "The formation energy is relative to bcc K, α-Np, diamond Ge and O₂ molecules.", "Our list of phases has no other structure of this formula, so none was compared.", "A partly filled 5f shell has several states in r²SCAN, and a calculation can end in one that is up to 0.1 eV per atom above the lowest, with another gap and another ranking of the magnetic orders.", "The moments on neptunium are the spins alone, without the orbital moment, which opposes the spin and is usually as large or larger. The real moments on neptunium, and their order, may be quite different, or they may vanish.", "Neptunium has no stable isotope, so this crystal is radioactive.", "Its gap is called direct or indirect in the zone of the magnetic cell, which is twice as large as the crystal's primitive cell and folds its bands. r²SCAN puts the filled 5f levels of neptunium too high and the empty ones too low, so the real gap may be much wider than r²SCAN's, as it was by 1.5 to 2 eV in our tests of three dioxides.", "With spin–orbit coupling a gap in r²SCAN is usually too narrow, so it needn't be nearer the real one than the gap without.", "r²SCAN can choose the wrong magnetic order, or give one to a crystal that really has none."], "caution": "Some of these results are doubtful; see the notes after them.", "structure": {"cell": {"a": 7.261, "b": 9.679, "c": 7.873, "beta": 114.79}, "sites": [["K", "4e", 0, 0.334, 0.25], ["Np", "4a", 0, 0, 0], ["Ge", "4e", 0, 0.6873, 0.25], ["O", "4e", 0, 0.0655, 0.25], ["O", "8f", 0.0897, 0.2088, 0.6172], ["O", "8f", 0.1927, 0.4245, 0.899]], "relaxed_in": "r²SCAN", "before_relaxation": {"source": "a calculated one from the Alexandria database", "space_group": "C2/c", "cell": {"a": 7.395, "b": 9.716, "c": 7.987, "beta": 115.19}, "sites": [["K", "4e", 0, 0.3318, 0.25], ["Np", "4a", 0, 0, 0], ["Ge", "4e", 0, 0.6866, 0.25], ["O", "4e", 0, 0.0603, 0.25], ["O", "8f", 0.0858, 0.2075, 0.6151], ["O", "8f", 0.194, 0.4264, 0.8952]]}}, "values": {"formation_energy_eV_per_atom": -2.545, "energy_above_hull_meV_per_atom": 46, "cohesive_energy_eV_per_atom": 5.46, "band_gap_eV": 1.15, "gap_is_direct": false, "least_direct_gap_eV": 1.18, "density_g_per_cm3": 5.67, "volume_Å3_per_atom": 15.7, "magnetic_order": "antiferromagnetic", "kind_of_order_is_decided_in_this_method": true, "net_moment_μB_per_formula_unit": 0.0, "formation_energy_with_spin_orbit_eV_per_atom": -2.564, "band_gap_with_spin_orbit_eV": 0.81, "dimensions_of_bonding": 3, "is_polar": false, "nearest_neighbours_Å": {"Ge–O": 1.76, "Np–O": 2.07, "K–O": 2.6}, "neighbours": {"K": "7 O at 2.60 to 2.94 Å", "Np": "6 O (2 at 2.07, 2 at 2.16 and 2 at 2.20 Å) [NpO₆ octahedron, angles 86 to 94°]", "Ge": "4 O (2 at 1.76 and 2 at 1.77 Å) [GeO₄ tetrahedron, angles 105 to 111°]", "O1": "2 Np at 2.07 Å (144° apart) and 1 K at 2.60 Å", "O2": "1 Ge at 1.76 Å, 1 Np at 2.20 Å and 2 K at 2.74 and 2.94 Å", "O3": "1 Ge at 1.77 Å, 1 Np at 2.16 Å and 1 K at 2.72 Å"}, "shortest_distances_of_other_pairs_Å": {"K–Ge": 3.42, "Np–Ge": 3.61, "K–Np": 3.69, "Np–Np": 3.94}, "lowest_mixture_of_other_formulas": [{"formula": "K2Ge4O9", "space_group": "P-3c1", "share_of_atoms": 0.469, "formation_energy_eV_per_atom": -1.929}, {"formula": "K2Np2O7", "space_group": "Imma", "share_of_atoms": 0.344, "formation_energy_eV_per_atom": -2.895, "structure_is_from": "Alexandria"}, {"formula": "NpO2", "space_group": "Fm-3m", "share_of_atoms": 0.188, "formation_energy_eV_per_atom": -3.689, "structure_is_from": "the Materials Project"}], "energy_above_that_mixture_meV_per_atom": 46}, "notes_on_the_results": {"notes": ["Through its 6 O, Np shares corners with 2 Np (Np–O–Np 144°) and 4 Ge. Through its 4 O, Ge shares corners with 4 Np. That count leaves out K.", "Its band edges weren't searched for again with spin–orbit coupling, so its gap with that may be too wide."]}, "run_times": {"relaxation_and_ground_state": ["The learned potential PET-OMat, first guess at the structure, which DFT may not use (16 atoms): 8 s on 4 vCPUs (AMD EPYC).", "r²SCAN single point, 2 runs (16 atoms): 23 s (84 k-points, light settings) and 4.0 min (36 k-points, spin-polarised) on 4 vCPUs (Intel Xeon).", "r²SCAN single point, 22 runs (spin-polarised): from 34 s (16 atoms, 84 k-points, light settings) to 7.0 min (32 atoms, 48 k-points, light settings) on 16 vCPUs (Intel Xeon), summing to 54 min.", "r²SCAN relaxation (16 atoms, 84 k-points, spin-polarised, 7 steps): 5.0 min on 16 vCPUs (Intel Xeon).", "r²SCAN single point with band energies, 3 runs (32 atoms, spin-polarised): from 88 s (18 k-points, bands at 12 k-points) to 5.0 min (90 k-points, bands at 51 k-points) on 16 vCPUs (Intel Xeon), summing to 11 min.", "r²SCAN+SOC single point with band energies (32 atoms, 18 k-points, bands at 12 k-points): 11 min on 16 vCPUs (Intel Xeon).", "Together these used 22 vCPU-hours."]}}